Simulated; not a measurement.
{"formula": "Sr2AcTaN4", "space_group": "Pmn2_1", "property": "Bader charges", "method": {"name": "r²SCAN, with Bader's analysis of the density", "program": "our DFT code", "known_error": "In our tests on over 100 crystals, our DFT code's and VASP's mean charges of an element differed by 0.01 e in the median, and by about 0.3 e at most, in perchlorates, where our DFT code's match a calculation with all the electrons."}, "notes": ["Sites are numbered by element in the order of the structure's list, and are given only where an element's atoms differ by 0.05 e or more.", "A Bader charge is not an oxidation state: in a salt it's usually smaller, and in an alloy it also counts how the atoms share the space.", "Our own script averages the atoms' charges, and gives any maximum of the density on a bond between two like atoms of a non-metal or metalloid to those atoms.", "The values leave out spin–orbit coupling.", "The remaining notes are on the crystal's structure and ground state.", "The gap in r²SCAN is typically 20 to 30% too narrow, by our tests."], "values": {"mean_charges_e": {"Sr": 1.46, "Ac": 2.0, "Ta": 2.37, "N": -1.82}, "charges_of_unlike_sites_e": {"N1": -1.83, "N2": -1.77, "N3": -1.85}, "mean_basin_volumes_Å3": {"Sr": 19.4, "Ac": 26.5, "Ta": 13.2, "N": 20.7}}, "structure": {"cell": {"a": 7.821, "b": 7.108, "c": 5.802}, "sites": [["Sr", "4b", 0.2443, 0.164, 0], ["Ac", "2a", 0, 0.3647, 0.4974], ["Ta", "2a", 0, 0.6793, 0.9743], ["N", "2a", 0, 0.4081, 0.0492], ["N", "2a", 0, 0.6817, 0.6424], ["N", "4b", 0.2147, 0.8077, 0.0615]], "relaxed_in": "r²SCAN", "starting_structure": "a calculated one from the Alexandria database"}, "ground_state": {"method": "r²SCAN", "program": "our DFT code", "energy_above_hull_meV_per_atom": 3, "magnetic_order": "none"}, "run_times": {"this_property": ["Our DFT code, r²SCAN single point with Bader charges (16 atoms, 120 k-points): 86 s on 4 vCPUs (Intel Xeon)."]}}